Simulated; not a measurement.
{"formula": "C3H5LiO4", "space_group": "P2_1/c", "property": "band gap under pressure", "method": {"name": "r²SCAN+rVV10, from cells of slightly less and more volume with the shape and atoms relaxed, at 0 K", "program": "dft", "known_error": "In our tests of r²SCAN on nine mostly stiff crystals without moments, the gap's dE/d ln V was on average 1.0 eV from the measured one and its dE/dP 7 meV per GPa, though a soft crystal's error per GPa can be many times that."}, "notes": ["Its molecules, chains or layers are only weakly bound to one another, so the modulus, and any slope per GPa, is rough.", "The remaining notes are on the crystal's structure and ground state.", "The gap in r²SCAN+rVV10 is typically 20 to 30% too narrow, by our tests."], "caution": "Some of these results are doubtful; see the notes after them.", "values": {"gap_slope_with_pressure_meV_per_GPa": -19.3, "gap_slope_with_log_volume_eV": 0.23, "least_direct_gap_slope_with_log_volume_eV": 0.25, "hydrostatic_bulk_modulus_GPa": 11.9}, "structure": {"cell": {"a": 4.982, "b": 11.395, "c": 8.69, "beta": 106.86}, "sites": [["Li", "4e", 0.1816, 0.1004, 0.2222], ["H", "4e", 0.2181, 0.61, 0.644], ["H", "4e", 0.2963, 0.0921, 0.7637], ["H", "4e", 0.3052, 0.6956, 0.232], ["H", "4e", 0.3383, 0.0241, 0.5885], ["H", "4e", 0.4475, 0.7105, 0.9757], ["C", "4e", 0.1176, 0.2366, 0.4913], ["C", "4e", 0.4238, 0.0909, 0.6797], ["C", "4e", 0.4113, 0.211, 0.6006], ["O", "4e", -0.0104, 0.175, 0.0215], ["O", "4e", 0.0205, 0.1673, 0.3757], ["O", "4e", 0.294, 0.5599, 0.7397], ["O", "4e", 0.5111, 0.6992, 0.2825]], "relaxed_in": "r²SCAN+rVV10", "starting_structure": "a measured one from the Crystallography Open Database"}, "ground_state": {"method": "r²SCAN+rVV10", "program": "dft", "energy_above_hull_meV_per_atom": 155, "band_gap_eV": 5.51, "magnetic_order": "none"}, "notes_on_the_results": {"notes": ["With 2% less and more volume (steps of 0.02 in ln V), and the shape and atoms relaxed, the pressure changes by +0.25 and −0.22 GPa, which is a bulk modulus of 11.9 GPa. Each 1% of volume changes a by 0.54%, b by 0.12% and c by 0.66%, and the angles too.", "The r²SCAN+rVV10 gap changes by −5 meV when squeezed and by +4 meV when stretched, so dE/d ln V is 0.23 eV and dE/dP is −19.3 meV per GPa.", "The least direct gap changes by −7 meV when squeezed and by +3 meV when stretched, so its dE/d ln V is 0.25 eV and its dE/dP is −21.2 meV per GPa. The two sides differ, so that slope is rough.", "A slope of under 1 eV in the volume is within the method's error, so even its sign is unsure."]}, "run_times": {"this_property": ["r²SCAN+rVV10 relaxation in a fixed cell, 7 runs (52 atoms, 108 k-points): from 12 s (1 step) to 70 s (10 steps) on 16 vCPUs (AMD EPYC), summing to 5.4 min.", "r²SCAN+rVV10 single point with band energies, 3 runs (52 atoms, 24 k-points, bands at 35 k-points): 11 to 14 s each on 16 vCPUs (AMD EPYC), summing to 37 s.", "Together these used 96 vCPU-minutes."]}}